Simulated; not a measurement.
{"formula": "CeRu2Si2", "space_group": "I4/mmm", "property": "the elastic constants, and the bulk, shear and Young's moduli", "method": {"name": "small strains, starting from the crystal as relaxed in optB88-vdW", "program": "VASP 6.6.1", "run_in": "optB88-vdW", "as_run": ["VASP strained the relaxed crystal, in optB88-vdW."], "in_general": "The cell is strained slightly along each independent direction, its atoms are relaxed, and the elastic constants are read from the stresses, in the ground state's own method and magnetic order. The moduli are Hill's means for a dense polycrystal at 0 K. They say how a perfect crystal gives at first, and nothing of when it yields or breaks. Our DFT code, VASP or ABINIT gives the forces and stresses, and our own scripts fit the constants to them. Outside our DFT code they also relax the atoms, and they correct VASP's stress for its cutoff."}, "notes": ["VASP strained the relaxed crystal, in optB88-vdW."], "structure": {"cell": {"a": 4.211, "c": 9.702}, "sites": [["Ce", "2a", 0, 0, 0], ["Ru", "4d", 0, 0.5, 0.25], ["Si", "4e", 0, 0, 0.3675]], "relaxed_in": "optB88-vdW", "starting_structure": "a measured one from the Crystallography Open Database"}, "values": {"bulk_modulus_in_GPa": 144, "shear_modulus_in_GPa": 74, "Young's_modulus_in_GPa": 189}, "notes_on_the_results": {"notes": ["Elastic constants in GPa (atoms relaxed under strains of about 2%, x along a and y in the plane of a and b): C₁₁ = 243, C₁₂ = 138, C₁₃ = 83.7, C₃₃ = 213, C₄₄ = 69.4, C₆₆ = 111.", "A polycrystal, by Hill's mean: bulk modulus 144 GPa, shear modulus 73.8 GPa, Young's modulus 189 GPa, Poisson's ratio 0.28."]}, "run_times": {"this_calculation": ["The learned potential PET-OMat, finite-difference Hessian to precondition DFT's relaxation, 4 runs (5 atoms): 11 to 12 s each on 4 vCPUs (AMD EPYC), summing to 45 s.", "VASP, optB88-vdW relaxation in a fixed cell for the elastic constants, 4 runs (5 atoms, 16×16×16 k-mesh): from 13 min (2 steps) to 56 min (3 steps) on 16 vCPUs (Intel Xeon), summing to 2.1 h.", "Together these used 34 vCPU-hours."]}}